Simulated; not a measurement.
{"material": "amorphous Zn₆₉Ga₂₀Sn₁₁ oxide", "family": "amorphous oxide semiconductors", "design": {"base": "Zn", "second": "Sn", "second_percent": 11, "third": "Ga", "third_percent": 20, "fourth": null, "fourth_percent": 0}, "nominal_atomic_percent": {"Ga": 9.05, "O": 54.75, "Sn": 4.98, "Zn": 31.22}, "method": "One cell of this glass, which learned potentials quenched from the melt and DFT then relaxed. One cell's values scatter about the glass's. Springs kept the hot anions from pairing. So fast a quench leaves more disorder than a real glass has, and the composition may really crystallise or unmix. VASP then calculated the cells in r²SCAN+rVV10 at one k-point, without spin. A cell counts as relaxed if no force is over 0.15 eV/Å. A learned potential proposes how the ions follow a strain or a field, and directions in which it slides are pinned. That can leave one cell's modulus a fifth too high. The moduli are Voigt's averages, an upper bound. Neighbours are counted within 1.32 times the cation's usual distance to its three nearest anions, and their means are over the cations. The mean bond length averages each kind of bond's median. The formation energy is from the elements' crystals and molecules, whose runs had their own cutoff and k-meshes, with no correction. The electrons' responses are plain r²SCAN's. ε∞ is from our DFT code, by perturbation theory on a 3×3×3 mesh, with the cells as VASP had relaxed them. The ions' part of κ is VASP's, with Born charges from a finite field at one k-point. The spectrum is VASP's, of independent electrons on a 3×3×3 mesh, with the empty bands raised by HSE06's shift. Tauc's line is fitted where α is 30,000 to 200,000 per cm, and no gap is given where it ends well below the cells' lowest transitions. The index is at 633 nm, from our DFT code's ε∞, with that spectrum's dispersion.", "check_against_measurements": {"summary": "Against measurements on dense films and bulk glasses of oxides and oxynitrides, this method's mean error, and its root-mean-square error in a change, were: density 1% low and 5% (45 cases); Young's modulus 18% low and 21% (29 cases); index 1% high and 3% (34 cases); dielectric constant κ 3% low and 37% (76 cases); Tauc gap 13% low and 23% (31 cases, and 1 with no value). Over amorphous materials of all sorts, they were 1% high and 2% for 50 bond lengths, and 1% high and 13% for 53 coordination numbers. No formation energy or thermal conductivity was compared. Those cases had ε∞ from VASP's finite field at one k-point, so the index and κ with our DFT code's ε∞ haven't been compared with measurements.", "properties": {"density": {"bar": "met", "least_change_taken_as_resolved": "12%"}, "Young's modulus": {"bar": "missed, with an error in a change of 21% (23% among films), against a bar of 11% and 64% for predicting no change", "least_change_taken_as_resolved": "26%"}, "refractive index": {"bar": "missed, with an error in a change of 4.1% among films, against a bar of 3.5% and 19% for predicting no change", "least_change_taken_as_resolved": "7%"}, "dielectric constant κ": {"bar": "missed, with an error in a change of 37% (45% among films), against a bar of 15% and 90% for predicting no change", "least_change_taken_as_resolved": "57%"}, "mean bond length": {"bar": "missed, with an error in a change of 2.7% among films, against a bar of 2% and 22% for predicting no change", "least_change_taken_as_resolved": "4%"}, "mean coordination number": {"bar": "missed, with an error in a change of 13% (15% among films), against a bar of 10% and 69% for predicting no change", "least_change_taken_as_resolved": "17%"}}}, "atoms_in_the_cell": {"Ga": 8, "O": 53, "Sn": 5, "Zn": 31}, "density_g_per_cm3": 5.723, "youngs_modulus_gpa": 95.99, "mean_coordination": 4.545, "mean_bond_length_angstrom": 1.986, "formation_energy_ev_per_atom": -1.688, "static_dielectric_constant": 14.205, "refractive_index": 2.069, "bulk_modulus_gpa": 117.601, "shear_modulus_gpa": 35.188, "electronic_dielectric_constant": 4.077, "hse06_gap_between_levels_at_gamma_ev": 2.533, "failures": [], "structure_from_the_learned_potential": {"cubic_cell_side_angstrom": 10.556, "positions_angstrom": {"Ga": [[9.801, 9.203, 6.215], [0.678, 6.568, 8.407], [3.639, 8.574, 8.928], [0.304, 6.211, 5.362], [2.988, 1.099, 6.723], [5.651, 8.915, 6.422], [4.791, 6.143, 5.424], [5.538, 8.148, 3.179]], "O": [[9.833, 3.097, 7.921], [9.033, 5.773, 5.314], [4.537, 1.662, 5.573], [6.907, 0.95, 4.16], [7.438, 3.138, 6.316], [3.291, 7.178, 4.924], [0.285, 2.892, 1.544], [2.565, 5.653, 1.216], [6.498, 9.107, 1.969], [1.514, 7.918, 2.432], [1.713, 0.466, 8.103], [10.207, 8.672, 0.408], [5.274, 9.2, 4.655], [9.498, 7.25, 8.202], [7.626, 3.907, 3.066], [0.583, 8.068, 5.494], [10.324, 2.978, 4.832], [6.541, 10.356, 7.214], [2.313, 2.594, 3.763], [1.817, 8.0, 8.924], [4.041, 1.747, 8.217], [8.57, 4.093, 10.183], [4.146, 4.926, 3.901], [4.213, 10.178, 9.89], [9.94, 10.467, 4.91], [1.591, 0.014, 0.271], [8.125, 6.733, 0.843], [5.855, 7.111, 6.683], [3.611, 2.376, 0.606], [8.127, 8.432, 6.032], [8.911, 8.455, 3.146], [4.509, 4.768, 6.596], [4.3, 4.453, 9.447], [1.064, 5.516, 3.833], [9.716, 1.315, 10.048], [9.815, 10.012, 7.869], [8.723, 0.295, 1.846], [6.258, 6.604, 4.004], [1.659, 2.995, 9.453], [4.708, 7.24, 9.475], [3.918, 9.181, 7.197], [1.022, 5.534, 6.919], [2.289, 2.87, 6.54], [7.446, 9.703, 10.064], [6.269, 1.635, 1.05], [6.733, 2.167, 9.102], [3.939, 0.054, 2.386], [4.205, 7.481, 2.142], [5.761, 4.809, 1.138], [7.292, 5.431, 8.276], [0.984, 0.132, 2.815], [0.357, 5.687, 10.012], [2.399, 0.035, 5.297]], "Sn": [[7.898, 3.525, 8.237], [10.547, 0.924, 1.273], [8.314, 8.726, 1.129], [2.774, 6.367, 3.108], [2.743, 1.241, 9.702]], "Zn": [[5.435, 3.175, 0.01], [0.894, 1.21, 4.548], [8.009, 9.489, 8.277], [5.383, 10.404, 1.027], [6.462, 1.541, 5.927], [3.415, 3.723, 7.903], [4.323, 0.279, 4.27], [0.528, 3.608, 6.543], [0.728, 3.675, 3.245], [3.154, 1.856, 2.33], [5.876, 4.856, 3.058], [8.316, 10.331, 3.815], [0.222, 8.967, 3.547], [10.468, 3.588, 10.189], [2.662, 4.15, 0.093], [2.431, 9.545, 1.879], [5.555, 0.623, 8.649], [3.599, 3.405, 5.087], [8.784, 6.159, 9.692], [7.096, 2.074, 2.687], [10.49, 1.319, 8.221], [2.553, 8.725, 5.8], [7.743, 4.843, 1.233], [4.543, 6.247, 0.537], [0.822, 7.033, 0.776], [7.824, 1.109, 10.492], [0.488, 9.41, 9.35], [8.55, 3.794, 4.845], [8.005, 6.654, 6.936], [5.302, 5.795, 8.263], [8.088, 7.206, 4.339]]}}, "structure_relaxed_by_dft": {"cubic_cell_side_angstrom": 10.532, "positions_angstrom": {"Ga": [[9.74, 9.208, 6.173], [0.62, 6.619, 8.377], [3.627, 8.566, 8.903], [0.292, 6.217, 5.33], [2.985, 1.04, 6.702], [5.672, 8.884, 6.413], [4.765, 6.098, 5.397], [5.527, 8.079, 3.17]], "O": [[9.821, 3.114, 7.923], [8.998, 5.747, 5.299], [4.527, 1.61, 5.568], [6.798, 0.948, 4.138], [7.426, 3.136, 6.313], [3.263, 7.145, 4.904], [0.268, 2.912, 1.52], [2.5, 5.68, 1.177], [6.517, 9.101, 2.025], [1.522, 7.925, 2.431], [1.695, 0.442, 8.169], [10.183, 8.713, 0.401], [5.247, 9.13, 4.649], [9.393, 7.317, 8.167], [7.618, 3.856, 3.051], [0.545, 8.069, 5.448], [10.294, 2.99, 4.822], [6.585, 10.301, 7.226], [2.292, 2.602, 3.761], [1.806, 7.979, 8.982], [4.028, 1.726, 8.203], [8.534, 4.045, 10.18], [4.104, 4.895, 3.873], [4.208, 10.152, 9.877], [9.8, 10.497, 4.887], [1.625, 0.048, 0.341], [8.087, 6.716, 0.838], [5.83, 7.064, 6.671], [3.608, 2.391, 0.645], [8.063, 8.406, 5.924], [8.913, 8.417, 3.11], [4.488, 4.714, 6.574], [4.311, 4.451, 9.432], [1.044, 5.51, 3.804], [9.709, 1.254, 10.021], [9.784, 10.013, 7.827], [8.676, 0.397, 1.908], [6.243, 6.521, 3.986], [1.689, 3.03, 9.429], [4.736, 7.25, 9.444], [3.924, 9.196, 7.173], [0.988, 5.554, 6.913], [2.265, 2.831, 6.545], [7.408, 9.661, 10.072], [6.267, 1.602, 1.026], [6.708, 2.147, 9.052], [3.997, 0.042, 2.392], [4.206, 7.435, 2.11], [5.764, 4.785, 1.132], [7.287, 5.422, 8.258], [0.973, 0.158, 2.844], [0.26, 5.717, 9.966], [2.193, 0.031, 5.382]], "Sn": [[7.883, 3.515, 8.234], [10.522, 0.938, 1.292], [8.302, 8.691, 1.131], [2.749, 6.352, 3.076], [2.748, 1.261, 9.712]], "Zn": [[5.442, 3.149, 0.023], [0.835, 1.228, 4.578], [8.051, 9.351, 8.326], [5.401, 10.341, 0.984], [6.462, 1.533, 5.995], [3.386, 3.702, 7.903], [4.811, 0.399, 4.105], [0.531, 3.62, 6.526], [0.725, 3.675, 3.224], [3.144, 1.802, 2.368], [5.835, 4.747, 3.053], [8.195, 10.227, 3.829], [0.225, 8.979, 3.558], [10.465, 3.635, 10.147], [2.686, 4.145, 0.135], [2.447, 9.554, 1.939], [5.538, 0.589, 8.619], [3.57, 3.371, 5.09], [8.709, 6.138, 9.65], [7.276, 1.989, 2.597], [10.46, 1.327, 8.18], [2.596, 8.747, 5.692], [7.754, 4.829, 1.266], [4.57, 6.224, 0.511], [0.853, 7.067, 0.733], [7.817, 1.111, 10.425], [0.533, 9.488, 9.329], [8.52, 3.782, 4.834], [7.946, 6.634, 6.872], [5.284, 5.776, 8.237], [8.068, 7.15, 4.274]]}}, "run_times": ["r²SCAN response to a field in our DFT code, 4 runs (97 to 104 atoms): 28 to 40 s each on one H100."]}